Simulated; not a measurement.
{"formula": "BiB3O6", "space_group": "C2", "property": "the elastic constants, and the bulk, shear and Young's moduli", "method": {"name": "small strains, starting from the crystal as relaxed in PBE+D3", "program": "our DFT code", "run_in": "PBE+D3", "as_run": ["Our DFT code strained the relaxed crystal, in PBE+D3."], "by_quantity": ["bulk modulus: PBE+D3, Hill's mean"], "in_general": "The cell is strained slightly along each independent direction, its atoms are relaxed, and the elastic constants are read from the stresses, in the ground state's own method and magnetic order. The moduli are Hill's means for a dense polycrystal at 0 K. They say how a perfect crystal gives at first, and nothing of when it yields or breaks. Our DFT code, VASP or ABINIT gives the forces and stresses, and our own scripts fit the constants to them. Outside our DFT code they also relax the atoms, and they correct VASP's stress for its cutoff."}, "notes": ["Our DFT code strained the relaxed crystal, in PBE+D3."], "caution": "Some of these results are doubtful; see the notes after them.", "values": {"bulk_modulus_in_GPa": 47, "shear_modulus_in_GPa": 28, "Young's_modulus_in_GPa": 70}, "structure": {"cell": {"a": 7.124, "b": 5.09, "c": 6.572, "beta": 105.14}, "sites": [["Bi", "2a", 0, 0, 0], ["B", "2b", 0, 0.7108, 0.5], ["B", "4c", 0.2489, 0.5563, 0.3054], ["O", "4c", 0.0928, 0.886, 0.6826], ["O", "4c", 0.147, 0.5441, 0.4512], ["O", "4c", 0.2116, 0.7027, 0.1235]], "relaxed_in": "PBE+D3", "starting_structure": "a measured one from the Crystallography Open Database"}, "notes_on_the_results": {"notes": ["Elastic constants in GPa (atoms relaxed under strains of about 1%, x along a and y in the plane of a and b): C₁₁ = 204, C₁₂ = 65.2, C₁₃ = 64.8, C₂₂ = 41.4, C₂₃ = 9.7, C₃₃ = 123, C₄₄ = 14.1, C₅₅ = 74.1, C₆₆ = 69.4, C₁₅ = −60.0, C₂₅ = 7.9, C₃₅ = −57.9, C₄₆ = −6.6.", "A polycrystal, by Hill's mean: bulk modulus 46.7 GPa, shear modulus 28.1 GPa, Young's modulus 70.3 GPa, Poisson's ratio 0.25. The crystal is so anisotropic that the mean is only a rough guide, since Reuss's and Voigt's bounds put the bulk modulus between 21.4 and 71.9 GPa and the shear modulus between 9.5 and 46.7 GPa."]}, "run_times": {"this_calculation": ["Our DFT code, PBE+D3 relaxation in a fixed cell for the elastic constants, 5 runs (10 atoms, 192 k-points): from 10 s (3 steps) to 66 s (7 steps) on 4 vCPUs, summing to 2.7 min.", "Our DFT code, PBE+D3 relaxation in a fixed cell for the elastic constants, 4 runs (10 atoms, 192 k-points): from 16 s to 36 s (both of those: 7 steps) on 16 vCPUs, summing to 97 s.", "Together these used 37 vCPU-minutes."]}}